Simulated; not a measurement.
{"formula": "Rb2TiCl5F", "space_group": "I4mm", "property": "orbital make-up of the electronic states", "method": {"name": "r²SCAN+rVV10, with Löwdin's projections of the states", "program": "our DFT code", "known_error": "In our tests on 61 crystals, our DFT code and VASP agreed within 0.05 eV on a centre and 1 point on a share nine times in ten, but another choice of orbitals often changes a share by 10 to 60% of itself, and typically moves a centre by 0.1 eV, or by 0.3 for an early metal's d and 0.7 for a metal's p."}, "notes": ["Our DFT code projects the states on free atoms' orbitals, made orthogonal by Löwdin's method, and our own script averages over energy, so counts and shares are approximate.", "A shell's centre is the mean energy of the middle 80% of its filled states, over all its element's atoms, and its marks are the means around their 10% and 90% points. Its count includes its share of the bonds, so a formally empty shell has one too.", "What a shell has below the lowest energy that is counted, as in the 2s bands of N, O and F, is left out, so its count can be short.", "Energies are from the valence-band top, and states are counted down to −12 eV, or −17 for Rb 4p. A shell may have gaps between its marks, so its centre is a mean and needn't be a level. Weight in a distant band can pull a mark far out, and the centre too.", "The shares of the highest filled and the lowest empty state are means over any states that are degenerate with them. Those within 0.3 eV can differ, since a flatter band nearby can outweigh that state.", "The rest of the states lies in shells that aren't named, such as most elements' outer s, or in no orbital, as between the atoms. Most metals' empty p shells aren't projected on, so their neighbours' counts and shares take in part of that weight.", "These states are calculated without spin–orbit coupling, which would split Rb 4p.", "The remaining notes are on the crystal's structure and ground state.", "The gap of a halide in r²SCAN+rVV10 is typically 25 to 35% too narrow, by our tests."], "structure": {"cell": {"a": 6.95, "c": 9.604}, "sites": [["Rb", "4b", 0, 0.5, 0], ["Ti", "2a", 0, 0, 0.2464], ["Cl", "2a", 0, 0, 0.4921], ["Cl", "8c", 0.2399, 0.2399, 0.2495], ["F", "2a", 0, 0, 0.0571]], "relaxed_in": "r²SCAN+rVV10", "starting_structure": "a calculated one from the Alexandria database"}, "values": {"filled_shells": {"Rb 4p": {"electrons_per_atom": 6.0, "centre_eV": -8.55, "lower_mark_eV": -8.6, "upper_mark_eV": -8.5}, "Ti 3d": {"electrons_per_atom": 2.1, "centre_eV": -2.84, "lower_mark_eV": -4.1, "upper_mark_eV": -1.7}, "Cl 3p": {"electrons_per_atom": 5.5, "centre_eV": -1.45, "lower_mark_eV": -2.8, "upper_mark_eV": -0.3}, "F 2p": {"electrons_per_atom": 5.5, "centre_eV": -3.81, "lower_mark_eV": -4.4, "upper_mark_eV": -2.1}}, "shares_within_0.3_eV_of_the_valence_band_top_percent": {"Cl 3p": 99, "the rest": 1}, "shares_within_0.3_eV_of_the_conduction_band_bottom_percent": {"Ti 3d": 82, "Cl 3p": 15, "the rest": 3}, "shares_of_the_highest_filled_state_percent": {"Cl 3p": 99, "the rest": 1}, "shares_of_the_lowest_empty_state_percent": {"Ti 3d": 85, "Cl 3p": 11, "the rest": 5}}, "ground_state": {"method": "r²SCAN+rVV10", "program": "our DFT code", "energy_above_hull_meV_per_atom": 17, "magnetic_order": "none"}, "notes_on_the_results": {"notes": ["The highest energy at which Rb 4p holds most of the states is −8.44 eV, and the next band begins 4.05 eV above that."]}, "run_times": {"this_property": ["Our DFT code, r²SCAN+rVV10 single point with density of states (9 atoms, 5×5×5 k-mesh, 11×11×11 k-mesh for the density of states): 12 s on 16 vCPUs (AMD EPYC)."]}}